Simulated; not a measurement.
{"material": "amorphous SiO₂/largely crystalline HfO₂ with an oxide layer of 75% Ti and 25% Li", "family": "dipole layers between amorphous silica and largely crystalline hafnia", "design": {"dopant": "Li", "codopant": "Ti", "share": 75}, "added_cations_1e14_per_cm2": {"Li": 1.81, "Ti": 5.44}, "method": "Learned potentials made this structure. NEP89 quenched the two films, and PET-MAD relaxed them, and then, with every mass set to 25 u, melted the middle of the stack at 5000 K, held it at 3200 K for 4.5 ps, cooled it to 1400 K in 9 ps and then to 100 K, and relaxed it. r²SCAN at 500 eV (PAW, Γ point, dipole correction) then relaxed it for up to 12 steps, towards 0.12 eV/Å. Atoms tagged 0 stayed where the potentials put them, and those tagged 2 moved as one body. The undoped stacks' and crystalline oxides' values were calculated beforehand in the DFT code, with the same PAW files. A threshold shift is the vacuum step of a blank, which is the same stack with a layer of HfO₂, less this stack's.", "check_against_measurements": "This method missed its check: for six elements, differences between mean shifts were 0.32 V off, where 0.25 was allowed and predicting no change gives 0.44. That supports a large change's direction, and not its size. The other quantities are unchecked. No measured shift was compared for Li. Measured with Ti alone, in other stacks: about +0.25 V for 1 nm of its oxide (Maeng et al., Applied Physics Letters 96, 082905, 2010).", "limits": "There is no silicon channel, gate metal or fixed charge, and the layer was put at the interface by hand. The potentials have no explicit long-range electrostatics. PET-MAD's energies favour large dipoles more than r²SCAN's do, so it probably exaggerates differences between layers. The slab's free faces can set its gap. The melt's height is fixed by an assumed volume for each oxide, which the added thickness mostly repeats.", "note": "This is one small glass. Its step scatters from glass to glass by 0.6 to 1.2 V, depending on the layer, so only the mean of many is a prediction. A state's shares are as the DFT code divides it among the atoms, and another division would give other shares.", "zero_of_the_shifts": "The blank only adds HfO₂ to HfO₂, which should shift nothing, yet its vacuum step lies 0.26 ± 0.05 V from that of the stack with no layer, for an unknown cause. So the zero of these shifts is unsure by about that much, and those from the blank were mostly more negative than the measured ones.", "threshold_shift_of_all_cells_V": {"mean": -0.454, "standard_error": 0.077, "cells": 128, "mean_from_the_stack_with_no_layer": -0.189}, "r2SCAN": {"vacuum_step_hafnia_less_silica_eV": -1.794, "slab_gap_eV": 3.662, "highest_filled_state_shares": {"Si": 0.02, "O": 0.93, "Hf": 0.01, "Ti": 0.03, "Li": 0.0}, "lowest_empty_state_shares": {"Si": 0.0, "O": 0.22, "Hf": 0.06, "Ti": 0.72, "Li": 0.0}, "threshold_shift_V": 0.553, "largest_force_left_eV_per_angstrom": 0.074, "dopants": {"Li": {"effective_coordination_number": 3.49, "oxygen_bond_angstrom": 1.927, "share_of_its_oxygens_on_Si": 0.29, "share_of_its_oxygens_on_Hf": 0.86}, "Ti": {"effective_coordination_number": 4.22, "oxygen_bond_angstrom": 1.86, "share_of_its_oxygens_on_Si": 0.5, "share_of_its_oxygens_on_Hf": 0.41}}, "Si_O_Si_bridges": 40, "oxygens_on_one_Si": 16, "O_O_bonds": 0}, "structure_from_the_learned_potentials": {"cell_angstrom": [10.5, 10.5, 29.0], "elements": "Si Si O O O O Si Si O Si Si Si O O Si O O O O O Si Si Si O Si Si O O Si Si O Si O O O O O Si Si O O O O O O O O O O O Si O Si O O O Si O O O Si O O O O O O O O Si Si O O O O O Hf Hf Hf O O O Hf O O O O O Hf O Hf O Hf O O O O Hf O O Hf O Hf Hf Hf O O Hf Hf O Hf O O O O O Hf O O O O O Hf Hf Hf O Hf O Hf O O O O O O Hf O O O O O Hf O Hf O Ti O O O O O O Ti Li Ti O O O Ti O O Li O Ti Ti", "tags": "111011101000100000101010100111110001000011100110010010100101111001100101112111111212122221212121122212221112112222121112212121122211112222221121111111111111111111111", "positions_angstrom": [[0.288, 0.862, 16.011], [8.091, 1.09, 9.445], [2.209, 5.811, 9.88], [2.651, 1.291, 7.453], [0.621, 0.31, 12.515], [6.089, 9.344, 12.354], [3.501, 7.608, 12.469], [8.625, 1.405, 6.343], [7.076, 6.767, 12.563], [2.862, 2.906, 7.383], [1.826, 6.92, 8.736], [10.411, 3.842, 6.294], [0.377, 5.293, 12.362], [6.499, 3.457, 7.617], [7.624, 4.631, 7.661], [4.256, 3.054, 6.462], [7.015, 5.874, 6.837], [8.949, 10.359, 5.921], [3.166, 8.668, 11.308], [7.37, 8.236, 5.795], [9.832, 1.116, 12.014], [3.783, 0.12, 7.49], [2.186, 4.159, 10.031], [3.461, 9.398, 6.459], [7.346, 8.341, 12.128], [7.291, 8.768, 9.001], [8.755, 1.414, 7.987], [0.886, 5.917, 19.809], [5.839, 5.685, 12.323], [7.478, 3.982, 10.465], [8.57, 1.25, 12.971], [10.36, 4.078, 11.458], [2.096, 7.242, 5.59], [6.136, 8.044, 8.111], [7.091, 1.838, 5.857], [5.734, 4.841, 13.66], [9.135, 4.276, 7.206], [0.604, 6.722, 6.077], [6.324, 7.329, 6.648], [3.176, 3.6, 8.842], [2.819, 4.207, 17.839], [5.346, 9.946, 15.275], [7.343, 2.416, 10.056], [7.843, 4.937, 9.224], [9.776, 2.42, 5.712], [7.593, 8.2, 10.502], [1.552, 8.419, 9.358], [1.421, 3.504, 6.877], [3.222, 7.095, 7.913], [8.723, 4.171, 11.514], [3.409, 7.758, 6.435], [8.639, 8.682, 8.042], [9.268, 8.872, 14.597], [4.869, 7.239, 5.926], [2.067, 0.452, 10.424], [10.0, 7.893, 5.812], [8.78, 8.806, 6.394], [8.568, 8.904, 13.081], [7.026, 10.352, 9.249], [7.564, 5.425, 16.202], [7.479, 1.735, 14.045], [4.542, 6.524, 11.865], [0.523, 3.993, 9.972], [5.224, 0.85, 7.266], [3.758, 9.966, 8.951], [3.461, 0.694, 12.847], [2.591, 3.236, 11.317], [0.204, 5.249, 5.457], [0.657, 6.54, 7.695], [2.617, 9.481, 10.009], [5.748, 2.313, 6.745], [9.277, 0.75, 10.521], [3.534, 6.29, 19.059], [3.757, 2.382, 19.085], [7.804, 2.487, 23.538], [8.531, 1.427, 18.933], [5.845, 4.271, 15.56], [1.885, 5.989, 17.685], [4.983, 7.758, 19.423], [6.07, 9.505, 19.985], [8.107, 8.709, 15.739], [2.554, 5.992, 23.531], [10.084, 7.806, 19.452], [10.246, 2.49, 23.481], [6.103, 2.475, 19.86], [7.806, 5.986, 23.533], [2.547, 9.491, 23.535], [10.199, 7.743, 21.524], [8.95, 7.739, 23.11], [0.624, 0.21, 17.541], [6.363, 9.487, 22.01], [9.977, 4.836, 14.745], [8.951, 0.736, 23.113], [0.789, 7.779, 17.872], [7.477, 4.234, 21.721], [9.755, 2.056, 16.275], [9.048, 9.422, 19.27], [3.698, 0.738, 23.111], [4.95, 0.737, 21.526], [7.479, 0.735, 21.724], [3.035, 2.346, 16.964], [4.95, 7.736, 21.524], [3.698, 7.74, 23.108], [3.7, 4.239, 23.112], [10.238, 0.637, 19.393], [6.026, 5.954, 19.911], [7.758, 3.304, 14.387], [1.114, 5.992, 22.004], [7.161, 5.958, 18.1], [7.09, 2.868, 16.608], [6.364, 5.986, 22.009], [7.478, 7.738, 21.722], [4.95, 4.237, 21.528], [10.201, 0.738, 21.525], [1.053, 9.516, 19.861], [10.246, 5.991, 23.478], [9.008, 3.883, 16.204], [8.347, 3.975, 18.433], [3.439, 0.432, 17.574], [2.228, 7.742, 21.716], [2.229, 0.741, 21.719], [1.866, 6.003, 15.636], [6.363, 2.484, 22.011], [4.386, 4.354, 19.321], [1.111, 9.492, 22.005], [0.553, 2.543, 19.765], [4.751, 0.599, 19.286], [10.242, 9.492, 23.48], [1.114, 2.49, 22.007], [2.552, 2.491, 23.536], [5.665, 4.496, 17.851], [3.633, 9.296, 19.417], [3.09, 7.988, 16.819], [6.003, 1.396, 13.477], [4.988, 9.487, 23.478], [8.951, 4.236, 23.108], [4.994, 2.487, 23.484], [4.996, 5.991, 23.484], [7.799, 9.487, 23.543], [2.228, 4.24, 21.721], [8.823, 6.303, 19.201], [10.105, 4.349, 19.373], [10.2, 4.236, 21.522], [2.207, 9.359, 18.008], [10.254, 7.58, 14.46], [3.415, 7.121, 15.192], [0.155, 2.576, 12.067], [10.237, 10.133, 15.086], [1.697, 1.576, 15.661], [6.174, 4.604, 11.155], [0.174, 4.726, 17.484], [7.627, 0.729, 15.332], [4.995, 10.348, 13.463], [7.505, 10.256, 19.177], [6.791, 9.971, 16.251], [4.09, 8.395, 13.789], [6.261, 7.723, 17.888], [4.629, 6.003, 15.684], [7.163, 2.423, 18.333], [4.417, 2.902, 15.793], [2.388, 6.796, 13.351], [8.373, 4.862, 13.43], [6.266, 0.556, 17.876], [0.645, 6.059, 14.083], [2.09, 1.431, 11.932]]}, "structure_after_r2SCAN": {"cell_angstrom": [10.5, 10.5, 29.0], "elements": "Si Si O O O O Si Si O Si Si Si O O Si O O O O O Si Si Si O Si Si O O Si Si O Si O O O O O Si Si O O O O O O O O O O O Si O Si O O O Si O O O Si O O O O O O O O Si Si O O O O O Hf Hf Hf O O O Hf O O O O O Hf O Hf O Hf O O O O Hf O O Hf O Hf Hf Hf O O Hf Hf O Hf O O O O O Hf O O O O O Hf Hf Hf O Hf O Hf O O O O O O Hf O O O O O Hf O Hf O Ti O O O O O O Ti Li Ti O O O Ti O O Li O Ti Ti", "tags": "111011101000100000101010100111110001000011100110010010100101111001100101112111111212122221212121122212221112112222121112212121122211112222221121111111111111111111111", "positions_angstrom": [[-0.067, 0.814, 15.84], [8.064, 1.094, 9.423], [2.147, 5.788, 9.868], [2.651, 1.291, 7.453], [0.533, 0.286, 12.483], [5.859, 9.2, 12.195], [3.319, 7.551, 12.409], [8.625, 1.405, 6.343], [6.846, 6.662, 12.482], [2.862, 2.906, 7.383], [1.826, 6.92, 8.736], [10.411, 3.842, 6.294], [0.274, 5.272, 12.258], [6.499, 3.457, 7.617], [7.624, 4.631, 7.661], [4.256, 3.054, 6.462], [7.015, 5.874, 6.837], [8.949, 10.359, 5.921], [3.073, 8.705, 11.314], [7.37, 8.236, 5.795], [9.748, 1.098, 11.995], [3.783, 0.12, 7.49], [2.128, 4.134, 10.006], [3.461, 9.398, 6.459], [7.143, 8.232, 12.048], [7.291, 8.768, 9.001], [8.755, 1.414, 7.987], [0.402, 5.812, 19.626], [5.601, 5.605, 12.193], [7.389, 3.957, 10.412], [8.483, 1.196, 12.945], [10.262, 4.041, 11.385], [2.096, 7.242, 5.59], [6.136, 8.044, 8.111], [7.091, 1.838, 5.857], [5.386, 4.737, 13.497], [9.135, 4.276, 7.206], [0.604, 6.722, 6.077], [6.324, 7.329, 6.648], [3.176, 3.6, 8.842], [2.417, 4.074, 17.61], [5.089, 9.938, 15.15], [7.269, 2.396, 10.004], [7.843, 4.937, 9.224], [9.776, 2.42, 5.712], [7.551, 8.13, 10.468], [1.533, 8.421, 9.329], [1.421, 3.504, 6.877], [3.222, 7.095, 7.913], [8.62, 4.116, 11.479], [3.409, 7.758, 6.435], [8.639, 8.682, 8.042], [8.972, 8.777, 14.529], [4.869, 7.239, 5.926], [1.98, 0.46, 10.364], [10.0, 7.893, 5.812], [8.78, 8.806, 6.394], [8.311, 8.826, 13.021], [7.026, 10.352, 9.249], [7.162, 5.316, 16.04], [7.282, 1.636, 13.914], [4.312, 6.458, 11.738], [0.462, 3.942, 9.915], [5.224, 0.85, 7.266], [3.758, 9.966, 8.951], [3.29, 0.634, 12.825], [2.503, 3.223, 11.303], [0.204, 5.249, 5.457], [0.657, 6.54, 7.695], [2.576, 9.501, 9.979], [5.748, 2.313, 6.745], [9.239, 0.754, 10.493], [3.068, 6.118, 18.914], [3.248, 2.236, 18.9], [7.266, 2.366, 23.334], [8.063, 1.399, 18.833], [5.48, 4.129, 15.369], [1.462, 5.848, 17.545], [4.482, 7.634, 19.206], [5.587, 9.378, 19.772], [7.804, 8.617, 15.659], [2.016, 5.871, 23.328], [9.618, 7.73, 19.224], [9.708, 2.369, 23.277], [5.582, 2.367, 19.672], [7.268, 5.865, 23.329], [2.009, 9.37, 23.331], [9.661, 7.622, 21.32], [8.412, 7.618, 22.906], [0.257, 0.18, 17.372], [5.825, 9.366, 21.806], [9.648, 4.801, 14.582], [8.413, 0.615, 22.909], [0.387, 7.664, 17.682], [6.939, 4.113, 21.517], [9.42, 2.017, 16.121], [8.584, 9.342, 18.937], [3.16, 0.617, 22.907], [4.412, 0.616, 21.322], [6.941, 0.614, 21.521], [2.66, 2.214, 16.752], [4.412, 7.615, 21.32], [3.16, 7.619, 22.904], [3.162, 4.118, 22.908], [9.771, 0.558, 19.18], [5.543, 5.839, 19.713], [7.466, 3.226, 14.223], [0.576, 5.871, 21.801], [6.699, 5.842, 17.926], [6.734, 2.746, 16.404], [5.826, 5.865, 21.806], [6.94, 7.617, 21.519], [4.412, 4.116, 21.324], [9.663, 0.617, 21.321], [0.548, 9.41, 19.666], [9.708, 5.87, 23.274], [8.653, 3.838, 16.027], [7.902, 3.896, 18.26], [3.053, 0.292, 17.362], [1.69, 7.622, 21.512], [1.691, 0.62, 21.515], [1.569, 5.895, 15.499], [5.825, 2.363, 21.807], [3.942, 4.184, 19.13], [0.573, 9.371, 21.801], [0.094, 2.442, 19.588], [4.294, 0.479, 19.081], [9.704, 9.371, 23.276], [0.576, 2.37, 21.803], [2.014, 2.37, 23.332], [5.28, 4.278, 17.698], [3.137, 9.189, 19.268], [2.775, 7.888, 16.726], [5.857, 1.254, 13.268], [4.45, 9.366, 23.274], [8.413, 4.115, 22.904], [4.456, 2.366, 23.28], [4.458, 5.87, 23.28], [7.261, 9.366, 23.339], [1.69, 4.119, 21.517], [8.364, 6.221, 18.986], [9.64, 4.24, 19.192], [9.662, 4.116, 21.318], [1.773, 9.257, 17.828], [9.986, 7.511, 14.41], [3.148, 7.031, 15.111], [0.055, 2.561, 12.04], [9.917, 10.059, 14.955], [1.334, 1.5, 15.431], [6.04, 4.55, 11.039], [-0.243, 4.626, 17.317], [7.385, 0.646, 15.219], [4.811, 10.235, 13.326], [7.049, 10.226, 19.085], [6.514, 9.921, 16.146], [3.954, 8.249, 13.755], [5.775, 7.579, 17.702], [4.305, 5.857, 15.612], [6.693, 2.374, 18.144], [4.058, 2.758, 15.602], [2.143, 6.809, 13.269], [8.124, 4.794, 13.291], [5.863, 0.49, 17.713], [0.381, 6.006, 13.988], [1.976, 1.418, 11.889]]}, "run_times": ["melt and quench of 2 cells with the learned potential PET-MAD, 64 runs (165 atoms): 2,270 to 5,485 s each on 4 vCPUs (AMD EPYC, Intel Xeon).", "r²SCAN relaxation, 128 runs (165 atoms): 124 to 843 s each on 16 vCPUs (AMD EPYC, Intel Xeon).", "HSE06 single point, 4 runs (165 atoms): 485 to 1,230 s each on 16 vCPUs (AMD EPYC, Intel Xeon)."]}